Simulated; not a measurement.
{"formula": "Ca3ZnSn2", "space_group": "Pnma", "property": "magnetic ground state among collinear orders", "method": {"name": "r²SCAN", "program": "dft", "known_error": "On metals with no moment on V to Ni or in an f shell in our tests, it told rightly whether a magnet has a net moment or is an antiferromagnet in 4 of 7, gave moments to 7 of 18 that have no magnetic order, and made weak magnets' moments several times too large. Its competing phases and elements may have used any of our builds. Put on one zero, their energies agreed within 0.13 meV per atom in nine of ten, but about one magnetic run in fifty ended in another state."}, "notes": ["The values with spin–orbit coupling rest on a further run, with no atom moved and the spins started along c. All the others leave it out.", "The polarisation is averaged over about 0.1 eV."], "caution": "Some of these results are doubtful; see the notes after them.", "structure": {"cell": {"a": 12.458, "b": 4.508, "c": 12.421}, "sites": [["Ca", "4c", 0.0549, 0.25, 0.1205], ["Ca", "4c", 0.2115, 0.25, 0.8016], ["Ca", "4c", 0.3758, 0.25, 0.0581], ["Zn", "4c", 0.129, 0.25, 0.3693], ["Sn", "4c", 0.3071, 0.25, 0.4931], ["Sn", "4c", 0.4774, 0.25, 0.8138]], "relaxed_in": "r²SCAN", "starting_structure": "a calculated one from the Alexandria database"}, "values": {"magnetic_order": "ferromagnetic", "kind_of_order_is_decided_in_this_method": false, "net_moment_μB_per_formula_unit": 0.25, "magnetisation_T": 0.017, "spin_polarisation_at_fermi_level_percent": 52, "with_spin_orbit": {"net_spin_moment_μB_per_formula_unit": 0.23}, "without_it_on_the_same_k_points": {"net_spin_moment_μB_per_formula_unit": 0.23}}, "ground_state": {"method": "r²SCAN", "program": "dft", "energy_above_hull_meV_per_atom": 33}, "notes_on_the_results": {"notes": ["The magnetic order is undecided, since a rougher run with opposed spins, which are slight within the atomic spheres, ended near or below parallel spins and wasn't followed up. The values are for the lowest of the other states. The moment lies between the atoms. DFT often gives a metal weak moments that the real one lacks, so this one's may not be real.", "No state is clearly lower than this one, of those found from 11 collinear starts. One rougher run, whose opposed spins are slight within the atomic spheres, ended 0.9 meV per Zn below parallel spins, and isn't counted among the other states."]}}